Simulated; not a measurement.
{"series": "The resistance of the Σ17 (530)[001] symmetric tilt boundary in C11b conductors", "what_changes": "the conductor, and with it any crystal structure and the boundary's lowest form, such as which element lies on its plane", "about": "These values are gathered from the members' own records, and the series may have further members that aren't given here. A pair of members is compared in the methods that have both. The methods disagree on it if two put it in opposite orders, each by more than any stated margin, and it's otherwise too close to tell if one is within that margin. Signs are counted likewise. A percentage is null where the mean size is within the margin. Agreement between methods doesn't show that they're right.", "quantities": [{"quantity": "the specific resistance at 300 K, in fΩ m²", "methods_and_checks": [{"for": ["MoSi2 (C11b)"], "about": "Landauer transmission from plane-wave DFT, in r²SCAN, PBEsol and LAK (the meta-GGA of Lebeda, Aschebrock and Kümmel), across one flat, ordered boundary that r²SCAN relaxed from potentials' proposals. The resistance leaves out the perfect crystals' ballistic one. We found no usable measurement of the resistance of a boundary or fault in such a compound. On elemental metals' clean boundaries this method missed its lab check, as in earlier studies, since real polycrystals resisted up to several times as much."}, {"for": ["WSi2 (C11b)"], "about": "Landauer transmission from plane-wave DFT, in r²SCAN, PBEsol, LAK (the meta-GGA of Lebeda, Aschebrock and Kümmel) and PBEsol+SOC (with spin–orbit coupling), across one flat, ordered boundary that r²SCAN relaxed from potentials' proposals. The resistance leaves out the perfect crystals' ballistic one. We found no usable measurement of the resistance of a boundary or fault in such a compound. On elemental metals' clean boundaries this method missed its lab check, as in earlier studies, since real polycrystals resisted up to several times as much."}], "members": [{"member": "MoSi2 (C11b)", "note": "In r²SCAN, PBEsol and LAK: a crystal has few channels. ", "r²SCAN": 10.6, "PBEsol": 9.42, "LAK": 12.4}, {"member": "WSi2 (C11b)", "note": "In r²SCAN, PBEsol, LAK and PBEsol+SOC: a crystal has few channels. ", "r²SCAN": 8.56, "PBEsol": 8.15, "LAK": 9.06, "PBEsol+SOC": 8.29}], "agreement": {"margin": 0.02, "all methods": {"on_each_member's_sign": {"agree": 2, "disagree": 0}, "on_each_pair's_order": {"agree": 1, "disagree": 0}}, "PBEsol against r²SCAN": {"on_each_member's_sign": {"agree": 2, "disagree": 0}, "on_each_pair's_order": {"agree": 1, "disagree": 0}, "mean_difference": -0.795, "mean_absolute_difference_as_percent_of_the_mean_size": 8.3, "mean_absolute_difference_in_changes_between_members_as_percent_of_their_mean_size": 37.7}, "LAK against r²SCAN": {"on_each_member's_sign": {"agree": 2, "disagree": 0}, "on_each_pair's_order": {"agree": 1, "disagree": 0}, "mean_difference": 1.15, "mean_absolute_difference_as_percent_of_the_mean_size": 12.0, "mean_absolute_difference_in_changes_between_members_as_percent_of_their_mean_size": 63.7}}}]}